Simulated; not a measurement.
{"formula": "SrCaHgP2", "space_group": "Cmc2_1", "property": "Bader charges", "method": {"name": "r²SCAN+rVV10, with Bader's analysis of the density", "program": "our DFT code", "known_error": "In our tests on over 100 crystals, our DFT code's and VASP's mean charges of an element differed by 0.01 e in the median, and by about 0.3 e at most, in perchlorates, where our DFT code's match a calculation with all the electrons."}, "notes": ["Sites are numbered by element in the order of the structure's list, and are given only where an element's atoms differ by 0.05 e or more.", "A Bader charge is not an oxidation state: in a salt it's usually smaller, and in an alloy it also counts how the atoms share the space.", "Our own script averages the atoms' charges, and gives any maximum of the density on a bond between two like atoms of a non-metal or metalloid to those atoms.", "The values leave out spin–orbit coupling.", "The remaining notes are on the crystal's structure and ground state.", "Without spin–orbit coupling, a narrow gap in r²SCAN+rVV10 of a compound of Sb, Te, Hg or Tl can be too wide as well as too narrow."], "structure": {"cell": {"a": 4.248, "b": 16.792, "c": 6.859}, "sites": [["Sr", "4a", 0, 0.198, 0], ["Ca", "4a", 0, 0.0277, 0.3199], ["Hg", "4a", 0, 0.3989, 0.1561], ["P", "4a", 0, 0.1735, 0.5334], ["P", "4a", 0, 0.4407, 0.5315]], "relaxed_in": "r²SCAN+rVV10", "starting_structure": "a calculated one from the Open Quantum Materials Database"}, "values": {"mean_charges_e": {"Sr": 1.45, "Ca": 1.41, "Hg": -0.14, "P": -1.36}, "charges_of_unlike_sites_e": {"P1": -1.27, "P2": -1.45}, "mean_basin_volumes_Å3": {"Sr": 20.0, "Ca": 13.5, "Hg": 25.1, "P": 31.8}}, "ground_state": {"method": "r²SCAN+rVV10", "program": "our DFT code", "energy_above_hull_meV_per_atom": 0, "magnetic_order": "none"}, "run_times": {"this_property": ["Our DFT code, r²SCAN+rVV10 single point with Bader charges (10 atoms, 162 k-points): 53 s on 4 vCPUs (Intel Xeon)."]}}